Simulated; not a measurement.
{"material": "Fm-3m TaC(100) on Pm-3n Mo₃Ge(100)", "family": "joints between two conductors", "design": {"substrate": "Mo3Ge", "film": "TaC", "fit": 1}, "method": "One abrupt interface between two stoichiometric slabs in vacuum, at 0 K, with the film strained to the substrate. Indices are on the axes of each space group's standard setting. Each crystal was relaxed beforehand in r²SCAN+rVV10 in VASP. The learned potential PET-MAD ranked its faces and endings, and with D3 chose the arrangement, and but for magnetic metals and some other magnets set the film's thinning and inner displacements and each slab's far face, which DFT holds as they are. r²SCAN+rVV10 in our DFT code (PAW, 480 eV, dipole correction) relaxed up to 6 Å on each side of the interface, and the same atoms of each slab alone, for up to three pairs of endings. The values are those of the pair with the highest work of separation less the cost of its two cuts, which is the potential's less what the bare slabs gain in DFT.", "check_against_measurements": {"summary": "The works were compared with published values for 30 pairs. The 6 pairs of solid elements, whose values rest on estimated surface energies, were 0.27 J/m² off (root mean square), but the 24 of a metal on a carbide, nitride or boride, mostly measured as liquid drops and then raised by 28% (the median by which the solid metals' calculated surface energies exceed their liquids' measured surface tensions), were 1.3 J/m² too high on average, and their differences hardly beat predicting none (1.15 against 1.26 J/m²). The work functions of 41 faces, nearly all of elements, were 0.31 eV off, and 0.11 eV too low on average. Works between other compounds, and the distance, are unchecked. About a fifth of the library was added after this comparison: most of its magnets, ordered alloys and semimetals, every crystal of over 24 atoms, and those with Pr, Nd or a noble gas.", "properties": {"work of separation": {"bar": "missed, with an error in a change of 1.18 J/m², against a bar of 0.45 and 1.44 for predicting no change", "least_change_taken_as_resolved": "1.45 J/m²"}, "contact potential": {"bar": "missed, with an error in a change of 0.41 eV, against a bar of 0.30 and 0.82 for predicting no change", "least_change_taken_as_resolved": "0.45 eV"}}}, "warnings": ["Nothing tests how far the two crystals would react in time, or whether this interface could be grown. Other faces, endings or oxygen contents can give very different values."], "caution": "Some of these results are doubtful; see the notes after them.", "substrate": {"formula": "Mo3Ge", "space_group": "Pm-3n", "lattice_lengths_A": [4.932, 4.932, 4.932], "face": "(100)", "cells_in_the_ending": 1, "outer_planes_before_relaxing": "Mo, Mo₂Ge at 1.2 Å, Mo at 2.5 Å", "on_the_relaxed_bare_face": "each element's outermost atom lies at a depth of 0.0 Å for Mo and 0.9 Å for Ge", "bare_work_function_eV": 4.05}, "film": {"formula": "TaC", "space_group": "Fm-3m", "lattice_lengths_A": [4.455, 4.455, 4.455], "face": "(100)", "cells_in_the_ending": 1, "outer_planes_before_relaxing": "TaC, TaC at 2.2 Å", "on_the_relaxed_bare_face": "each element's outermost atom lies at a depth of 0.0 Å for C and 0.2 Å for Ta", "note": "The lattice lengths are the unstrained crystal's, and the bare levels the strained film's.", "bare_work_function_eV": 3.55}, "fit": "5 cells of TaC(100) on 2 of Mo₃Ge(100), with [031] along [011], in 48.6 Å² and 100 atoms; the film is strained by −1.0% and −1.0% in the plane and +0.5% along its normal", "values": {"work_of_separation_J_per_m2": 2.86, "shortest_distance_across_A": 2.04, "contact_potential_eV": -0.5}, "standard_errors": {}, "definitions": {"work_of_separation_J_per_m2": "The energy to part the interface into two relaxed slabs, with the film still strained.", "shortest_distance_across_A": "The shortest distance between an atom of the substrate and one of the film.", "contact_potential_eV": "The film's work function less the substrate's, on the bare faces that join."}, "search": ["the learned potential PET-MAD, with D3's dispersion, relaxed 32 placings of 2 pairs of endings, and has a work of separation of 2.95 J/m² for this one", "Mo₃Ge ends, before relaxing and in one cell of its face, in Mo, Mo₂Ge at 1.2 Å, Mo at 2.5 Å", "TaC ends, before relaxing and in one cell of its face, in TaC, TaC at 2.2 Å"], "other_endings": ["in the same DFT with Mo₃Ge ending in Mo₂Ge, Mo at 1.2 Å, Mo₂Ge at 2.5 Å, which ranks 0.61 J/m² behind: contact potential −1.12 eV and work of separation 2.27 J/m², with a bare work function of 4.66 eV for Mo₃Ge and C–Mo nearest across (its joined cell's furthest atom, of Mo, moved 0.36 Å)"], "bonding": "shortest distance across 2.04 Å (C–Mo, the film's atom first); contacts within 1.17 times their covalent radii and 0.7 Å of both atoms' shortest: C–Mo 8.2 per nm² at 2.04 Å, Ta–Ge 2.1 per nm² at 3.37 Å, Ta–Mo 4.1 per nm² at 3.48–3.49 Å", "structure": {"cell_A": [[4.932, 4.932, 0.0], [-4.932, 4.932, 0.0], [0.0, 0.0, 38.4]], "symbols": "Mo Mo Ge Mo Mo Mo Ge Mo Mo Mo Ge Mo Mo Mo Ge Mo Mo Mo Ge Mo Mo Mo Ge Mo Mo Mo Ge Mo Mo Mo Ge Mo Mo Mo Ge Mo Mo Mo Ge Mo Ta C Ta C Ta C Ta C Ta C Ta C Ta C Ta C Ta C Ta C Ta C Ta C Ta C Ta C Ta C Ta C Ta C Ta C Ta C Ta C Ta C Ta C Ta C Ta C Ta C Ta C Ta C Ta C Ta C Ta C", "substrate_atoms": 40, "positions_from_the_learned_potential_A": [[-3.69, 4.93, 7.39], [-1.24, 4.93, 7.38], [2.47, 2.47, 7.17], [0.0, 2.47, 8.18], [-2.46, 6.17, 9.6], [2.47, 3.7, 9.6], [-4.93, 4.93, 9.66], [-0.0, 2.47, 10.74], [-3.7, 4.93, 12.02], [-1.23, 4.93, 12.02], [2.47, 2.47, 12.02], [-0.0, 2.49, 13.23], [-2.46, 6.17, 14.45], [2.47, 3.71, 14.45], [-4.92, 4.93, 14.43], [-0.01, 2.48, 15.67], [-3.53, 4.92, 16.76], [-1.22, 5.3, 17.81], [2.47, 2.51, 16.88], [0.21, 1.85, 18.07], [1.24, 4.93, 7.39], [3.69, 4.93, 7.38], [-2.47, 2.47, 7.17], [0.0, 7.4, 8.18], [2.47, 6.17, 9.6], [-2.47, 3.7, 9.6], [0.0, 4.93, 9.66], [-0.0, 7.4, 10.74], [1.23, 4.93, 12.02], [3.7, 4.93, 12.02], [-2.47, 2.47, 12.02], [0.01, 7.37, 13.23], [2.47, 6.17, 14.48], [-2.46, 3.7, 14.46], [-0.01, 4.94, 14.67], [0.02, 7.39, 15.67], [1.23, 4.75, 17.7], [3.63, 4.97, 16.77], [2.46, 7.4, 17.07], [-0.15, 8.04, 18.08], [-2.41, 2.53, 31.0], [-0.44, 3.51, 31.23], [-3.4, 4.5, 28.85], [-2.42, 2.52, 28.93], [-2.42, 2.52, 26.68], [0.54, 6.47, 26.68], [-3.41, 4.49, 24.46], [-2.42, 2.52, 24.49], [-2.42, 2.52, 22.31], [-3.4, 4.5, 22.21], [-3.39, 4.47, 20.01], [-2.41, 2.52, 20.07], [0.55, 1.54, 31.0], [2.52, 2.53, 31.23], [-0.44, 3.51, 28.85], [0.54, 1.54, 28.93], [0.54, 1.54, 26.68], [3.5, 5.48, 26.68], [-0.44, 3.5, 24.46], [0.55, 1.54, 24.45], [0.55, 1.53, 22.23], [-0.44, 3.52, 22.25], [-0.51, 3.52, 20.11], [0.54, 1.53, 20.05], [1.53, 4.5, 31.0], [3.5, 5.48, 31.23], [0.54, 6.47, 28.85], [1.53, 4.5, 28.93], [1.53, 4.5, 26.68], [-0.45, 3.51, 26.68], [0.54, 6.47, 24.47], [1.53, 4.5, 24.41], [1.54, 4.49, 22.13], [0.53, 6.46, 22.26], [0.62, 6.45, 20.12], [1.52, 4.49, 19.81], [-0.44, 8.45, 31.0], [-3.4, 4.5, 31.23], [3.5, 5.48, 28.85], [-0.44, 8.44, 28.93], [-0.45, 8.44, 26.68], [2.51, 2.52, 26.68], [3.5, 5.49, 24.45], [-0.45, 8.44, 24.46], [-0.45, 8.44, 22.23], [3.5, 5.47, 22.2], [3.47, 5.49, 20.0], [-0.45, 8.43, 20.05], [-1.43, 5.49, 31.0], [0.55, 6.47, 31.23], [2.51, 2.52, 28.85], [-1.43, 5.48, 28.93], [-1.43, 5.48, 26.68], [-3.4, 4.5, 26.68], [2.52, 2.53, 24.46], [-1.44, 5.48, 24.41], [-1.45, 5.5, 22.13], [2.51, 2.53, 22.16], [2.49, 2.53, 19.93], [-1.44, 5.48, 19.87]], "relaxed_positions_A": [[-3.69, 4.93, 7.39], [-1.24, 4.93, 7.38], [2.47, 2.47, 7.17], [0.0, 2.47, 8.18], [-2.46, 6.17, 9.6], [2.47, 3.7, 9.6], [-4.93, 4.93, 9.66], [-0.0, 2.47, 10.74], [-3.7, 4.93, 12.02], [-1.23, 4.93, 12.02], [2.47, 2.47, 12.02], [0.0, 2.47, 13.23], [-2.47, 6.16, 14.43], [2.47, 3.7, 14.43], [-4.93, 4.93, 14.47], [-0.01, 2.44, 15.69], [-3.52, 4.88, 16.77], [-1.19, 5.44, 18.1], [2.46, 2.46, 16.84], [0.28, 1.73, 18.19], [1.24, 4.93, 7.39], [3.69, 4.93, 7.38], [-2.47, 2.47, 7.17], [0.0, 7.4, 8.18], [2.47, 6.17, 9.6], [-2.47, 3.7, 9.6], [0.0, 4.93, 9.66], [-0.0, 7.4, 10.74], [1.23, 4.93, 12.02], [3.7, 4.93, 12.02], [-2.47, 2.47, 12.02], [-0.01, 7.39, 13.23], [2.44, 6.19, 14.44], [-2.45, 3.67, 14.45], [-0.0, 4.93, 14.66], [0.01, 7.42, 15.68], [1.19, 4.39, 18.11], [3.51, 4.98, 16.77], [2.46, 7.39, 16.95], [-0.29, 8.11, 18.19], [-2.47, 2.45, 31.18], [-0.5, 3.44, 31.41], [-3.46, 4.42, 29.04], [-2.47, 2.45, 29.12], [-2.47, 2.45, 26.86], [0.49, 6.4, 26.86], [-3.46, 4.42, 24.62], [-2.47, 2.45, 24.66], [-2.47, 2.45, 22.47], [-3.46, 4.43, 22.39], [-3.44, 4.38, 20.22], [-2.47, 2.45, 20.16], [0.49, 1.47, 31.18], [2.46, 2.45, 31.41], [-0.5, 3.44, 29.04], [0.49, 1.46, 29.12], [0.49, 1.46, 26.86], [3.45, 5.41, 26.86], [-0.51, 3.44, 24.64], [0.48, 1.46, 24.64], [0.48, 1.45, 22.4], [-0.5, 3.44, 22.42], [-0.58, 3.43, 20.29], [0.49, 1.46, 20.2], [1.48, 4.43, 31.18], [3.45, 5.41, 31.41], [0.49, 6.4, 29.04], [1.47, 4.42, 29.12], [1.47, 4.42, 26.86], [-0.5, 3.44, 26.86], [0.5, 6.39, 24.64], [1.47, 4.42, 24.63], [1.47, 4.41, 22.37], [0.48, 6.39, 22.42], [0.57, 6.41, 20.28], [1.47, 4.42, 20.13], [-0.5, 8.37, 31.18], [-3.45, 4.43, 31.41], [3.45, 5.41, 29.04], [-0.5, 8.37, 29.12], [-0.5, 8.37, 26.86], [2.46, 2.45, 26.86], [3.45, 5.41, 24.62], [-0.5, 8.37, 24.64], [-0.5, 8.38, 22.4], [3.45, 5.4, 22.39], [3.42, 5.46, 20.22], [-0.5, 8.37, 20.2], [-1.48, 5.41, 31.18], [0.49, 6.4, 31.41], [2.46, 2.45, 29.04], [-1.49, 5.41, 29.12], [-1.49, 5.41, 26.86], [-3.46, 4.42, 26.86], [2.46, 2.45, 24.63], [-1.48, 5.41, 24.63], [-1.49, 5.42, 22.37], [2.46, 2.45, 22.38], [2.46, 2.45, 20.21], [-1.48, 5.42, 20.13]], "largest_force_eV_per_A": 0.072}, "notes_on_the_results": {"warnings": ["The joined cell has rearranged, moving an atom of Mo in Mo₃Ge by 1.3 Å, and another search could end elsewhere."]}, "run_times": ["structure search with the learned potential PET-MAD and D3 (100 atoms): 136 s on 16 vCPUs (Intel Xeon).", "r²SCAN+rVV10 relaxation of a slab in our DFT code, 5 runs (40 to 100 atoms): 32 to 385 s each on 16 vCPUs (AMD EPYC, Intel Xeon).", "r²SCAN+rVV10 single point of a slab in our DFT code, 5 runs (40 to 100 atoms): 37 to 212 s each on 16 vCPUs (AMD EPYC)."]}